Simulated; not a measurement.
{"formula": "K2Na2TeS", "space_group": "P4mm", "property": "orbital make-up of the electronic states", "method": {"name": "r²SCAN+rVV10, with Löwdin's projections of the states", "program": "our DFT code", "known_error": "In our tests on 61 crystals, our DFT code and VASP agreed within 0.05 eV on a centre and 1 point on a share nine times in ten, but another choice of orbitals often changes a share by 10 to 60% of itself, and typically moves a centre by 0.1 eV, or by 0.3 for an early metal's d and 0.7 for a metal's p."}, "notes": ["Our DFT code projects the states on free atoms' orbitals, made orthogonal by Löwdin's method, and our own script averages over energy, so counts and shares are approximate.", "A shell's centre is the mean energy of the middle 80% of its filled states, over all its element's atoms, and its marks are the means around their 10% and 90% points. Its count includes its share of the bonds, so a formally empty shell has one too.", "Energies are from the valence-band top, and states are counted down to −17 eV. A shell may have gaps between its marks, so its centre is a mean and needn't be a level. Weight in a distant band can pull a mark far out, and the centre too.", "The shares of the highest filled and the lowest empty state are means over any states that are degenerate with them. Those within 0.3 eV can differ, since a flatter band nearby can outweigh that state.", "These states are calculated without spin–orbit coupling, which would split Te 5p.", "The remaining notes are on the crystal's structure and ground state.", "The gap in r²SCAN+rVV10 is typically 20 to 30% too narrow, by our tests.", "With spin–orbit coupling a gap in r²SCAN+rVV10 is usually too narrow, so it needn't be nearer the real one than the gap without."], "caution": "Some of these results are doubtful; see the notes after them.", "structure": {"cell": {"a": 4.772, "c": 7.825}, "sites": [["K", "1a", 0, 0, 0], ["K", "1b", 0.5, 0.5, 0.2908], ["Na", "2c", 0.5, 0, 0.681], ["Te", "1a", 0, 0, 0.4362], ["S", "1b", 0.5, 0.5, 0.8785]], "relaxed_in": "r²SCAN+rVV10", "starting_structure": "a calculated one from the Open Quantum Materials Database"}, "values": {"filled_shells": {"K 3p": {"electrons_per_atom": 6.0, "centre_eV": -13.69, "lower_mark_eV": -14.0, "upper_mark_eV": -13.4}, "Te 5s": {"electrons_per_atom": 1.8, "centre_eV": -9.22, "lower_mark_eV": -9.3, "upper_mark_eV": -9.1}, "Te 5p": {"electrons_per_atom": 5.3, "centre_eV": -0.76, "lower_mark_eV": -1.6, "upper_mark_eV": -0.1}, "S 3p": {"electrons_per_atom": 5.4, "centre_eV": -0.97, "lower_mark_eV": -1.6, "upper_mark_eV": -0.5}}, "shares_within_0.3_eV_of_the_valence_band_top_percent": {"Te 5p": 90, "S 3p": 6, "the rest": 3}, "shares_within_0.3_eV_of_the_conduction_band_bottom_percent": {"Te 5s": 11, "Te 5p": 3, "S 3p": 2, "the rest": 84}, "shares_of_the_highest_filled_state_percent": {"Te 5p": 92, "S 3p": 5, "the rest": 2}, "shares_of_the_lowest_empty_state_percent": {"Te 5s": 12, "the rest": 88}}, "ground_state": {"method": "r²SCAN+rVV10", "program": "our DFT code", "energy_above_hull_meV_per_atom": 36, "magnetic_order": "none"}, "notes_on_the_results": {"notes": ["The highest energy at which K 3p holds most of the states is −13.36 eV, and the next band begins 2.60 eV above that.", "The rest of the states lies in shells that aren't named, such as most elements' outer s, or in no orbital, as between the atoms. At the conduction-band bottom it is so large that the named shells are a poor description. Most metals' empty p shells aren't projected on, so their neighbours' counts and shares take in part of that weight."]}, "run_times": {"this_property": ["Our DFT code, r²SCAN+rVV10 single point with density of states (6 atoms, 144 k-points, 1,008-point k-mesh for the density of states): 19 s on 16 vCPUs (Intel Xeon)."]}}